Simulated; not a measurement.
{"material": "amorphous SiO₂/largely crystalline HfO₂ with an oxide layer of 75% Nb and 25% Lu", "family": "dipole layers between amorphous silica and largely crystalline hafnia", "design": {"dopant": "Lu", "codopant": "Nb", "share": 75}, "added_cations_1e14_per_cm2": {"Lu": 1.81, "Nb": 5.44}, "method": "Learned potentials made this structure. NEP89 quenched the two films, and PET-MAD relaxed them, and then, with every mass set to 25 u, melted the middle of the stack at 5000 K, held it at 3200 K for 4.5 ps, cooled it to 1400 K in 9 ps and then to 100 K, and relaxed it. r²SCAN at 500 eV (PAW, Γ point, dipole correction) then relaxed it for up to 12 steps, towards 0.12 eV/Å. Atoms tagged 0 stayed where the potentials put them, and those tagged 2 moved as one body. The undoped stacks' and crystalline oxides' values were calculated beforehand in the DFT code, with the same PAW files. A threshold shift is the vacuum step of a blank, which is the same stack with a layer of HfO₂, less this stack's.", "check_against_measurements": "This method missed its check: for six elements, differences between mean shifts were 0.32 V off, where 0.25 was allowed and predicting no change gives 0.44. That supports a large change's direction, and not its size. The other quantities are unchecked. No measured shift was compared for Lu. No measured shift was compared for Nb.", "limits": "There is no silicon channel, gate metal or fixed charge, and the layer was put at the interface by hand. The potentials have no explicit long-range electrostatics. PET-MAD's energies favour large dipoles more than r²SCAN's do, so it probably exaggerates differences between layers. The slab's free faces can set its gap. The melt's height is fixed by an assumed volume for each oxide, which the added thickness mostly repeats.", "note": "This is one small glass. Its step scatters from glass to glass by 0.6 to 1.2 V, depending on the layer, so only the mean of many is a prediction. A state's shares are as the DFT code divides it among the atoms, and another division would give other shares.", "zero_of_the_shifts": "The blank only adds HfO₂ to HfO₂, which should shift nothing, yet its vacuum step lies 0.26 ± 0.05 V from that of the stack with no layer, for an unknown cause. So the zero of these shifts is unsure by about that much, and those from the blank were mostly more negative than the measured ones. This layer's mean shift is negative from the blank and positive from the stack with no layer, so the calculation doesn't show which way it moves a threshold.", "threshold_shift_of_all_cells_V": {"mean": -0.07, "standard_error": 0.066, "cells": 128, "mean_from_the_stack_with_no_layer": 0.194}, "r2SCAN": {"vacuum_step_hafnia_less_silica_eV": -1.877, "slab_gap_eV": 3.532, "highest_filled_state_shares": {"O": 0.93, "Si": 0.03, "Hf": 0.0, "Nb": 0.01, "Lu": 0.02}, "lowest_empty_state_shares": {"O": 0.29, "Si": 0.01, "Hf": 0.02, "Nb": 0.68, "Lu": 0.0}, "threshold_shift_V": -0.05, "largest_force_left_eV_per_angstrom": 0.328, "dopants": {"Lu": {"effective_coordination_number": 5.94, "oxygen_bond_angstrom": 2.268, "share_of_its_oxygens_on_Si": 0.31, "share_of_its_oxygens_on_Hf": 0.38}, "Nb": {"effective_coordination_number": 4.68, "oxygen_bond_angstrom": 1.921, "share_of_its_oxygens_on_Si": 0.32, "share_of_its_oxygens_on_Hf": 0.44}}, "Si_O_Si_bridges": 43, "oxygens_on_one_Si": 10, "O_O_bonds": 0}, "structure_from_the_learned_potentials": {"cell_angstrom": [10.5, 10.5, 30.0], "elements": "O O O O Si O O Si Si Si O O Si O O O O Si Si O O O O O Si Si O Si O O O O O Si Si Si O Si Si Si Si O O O O O O Si O O O O O O O O O O Si Si Si O O Si O O Si O O O Si O O O O O Hf O O Hf O O O O Hf O O O O O O O Hf O Hf O Hf O O Hf O O Hf Hf Hf Hf O Hf Hf O O Hf O O Hf O O O O O O Hf Hf O Hf O O O O O Hf Hf Hf O O Hf O Hf O O Hf O O O O O Nb O Nb O O O O Nb Nb O O O Lu Nb O O O O Nb O O O Lu O", "tags": "10110100000110001001000101100101011111111000110110010101111011101001000121111222212212211111221112221112111221121212212121112112121222221221122211111111111111111111111111", "positions_angstrom": [[1.987, 5.795, 10.65], [8.428, 9.501, 7.627], [1.506, 2.439, 9.58], [9.652, 7.516, 14.418], [6.46, 1.243, 6.15], [8.483, 8.818, 12.441], [7.334, 5.438, 5.867], [0.918, 10.482, 6.664], [5.293, 10.36, 8.395], [8.407, 6.592, 6.326], [3.147, 2.494, 6.233], [9.953, 5.368, 10.572], [7.722, 9.673, 11.276], [2.041, 4.934, 6.204], [6.105, 4.55, 8.117], [6.341, 0.931, 7.743], [5.134, 0.167, 9.962], [0.314, 2.493, 8.477], [7.405, 8.448, 8.322], [1.233, 9.062, 12.59], [0.814, 1.424, 7.387], [8.409, 8.034, 5.495], [5.873, 8.886, 7.934], [4.83, 4.461, 12.613], [0.693, 5.272, 7.071], [4.986, 0.209, 11.581], [4.772, 1.676, 12.291], [3.574, 0.929, 6.279], [9.287, 2.164, 8.87], [4.583, 5.613, 9.864], [3.861, 0.274, 7.754], [3.741, 9.796, 12.023], [2.281, 0.068, 5.766], [1.548, 8.767, 9.253], [0.14, 7.532, 15.727], [3.393, 6.576, 10.38], [0.876, 9.026, 15.435], [0.643, 6.251, 9.889], [8.979, 2.123, 10.52], [8.992, 4.751, 11.772], [2.163, 10.032, 11.773], [7.872, 6.982, 7.818], [10.147, 10.115, 5.716], [5.003, 0.852, 5.48], [6.349, 10.026, 12.071], [2.969, 7.876, 9.435], [0.218, 3.897, 7.736], [4.313, 3.155, 11.795], [10.367, 2.364, 11.372], [9.927, 5.966, 6.3], [1.153, 6.205, 8.299], [5.879, 6.849, 13.457], [7.592, 0.254, 5.49], [8.149, 5.955, 12.454], [3.555, 4.084, 8.244], [5.039, 3.069, 10.314], [3.891, 6.947, 11.88], [8.181, 3.478, 11.047], [1.49, 2.318, 11.194], [6.264, 4.364, 6.485], [4.524, 6.03, 13.047], [1.823, 10.052, 10.18], [0.372, 7.855, 9.962], [4.898, 4.13, 9.158], [9.702, 4.103, 13.128], [6.743, 2.852, 6.036], [3.355, 4.049, 6.618], [6.241, 4.121, 17.742], [0.94, 9.397, 7.868], [4.732, 4.597, 5.93], [8.635, 9.6, 6.018], [7.544, 8.747, 9.939], [4.573, 9.494, 22.704], [0.748, 0.389, 17.419], [4.802, 6.386, 16.84], [8.553, 4.242, 20.851], [9.804, 4.271, 19.149], [7.342, 0.747, 24.464], [2.044, 9.492, 22.498], [0.802, 2.494, 24.086], [7.342, 7.75, 24.476], [9.772, 7.838, 17.035], [7.342, 4.243, 24.47], [4.899, 4.248, 24.512], [4.678, 0.542, 19.095], [4.898, 7.742, 24.515], [4.578, 2.496, 22.699], [8.244, 7.675, 20.8], [9.244, 9.575, 19.303], [8.35, 0.806, 20.962], [3.279, 4.213, 20.767], [0.637, 7.952, 20.233], [6.047, 2.495, 24.093], [9.82, 9.493, 22.707], [1.93, 2.436, 16.917], [2.897, 4.121, 16.508], [7.158, 2.452, 20.348], [4.9, 0.746, 24.515], [7.293, 6.003, 22.515], [6.046, 9.494, 24.096], [0.788, 4.168, 20.575], [3.082, 5.841, 18.707], [9.686, 0.888, 18.667], [0.797, 5.995, 24.089], [1.927, 2.454, 20.291], [1.87, 9.517, 20.456], [0.719, 0.75, 20.2], [3.459, 7.744, 22.984], [6.042, 5.995, 24.096], [1.194, 6.353, 15.839], [9.357, 4.346, 17.048], [8.706, 7.746, 22.997], [3.087, 2.175, 18.59], [7.292, 9.496, 22.511], [7.178, 5.869, 20.461], [4.576, 5.996, 22.696], [10.154, 4.248, 24.517], [8.435, 0.334, 16.982], [2.095, 7.748, 24.462], [3.12, 7.754, 20.755], [9.822, 5.998, 22.703], [1.844, 6.036, 20.287], [7.35, 9.57, 20.303], [3.286, 0.718, 20.837], [3.462, 4.246, 22.981], [7.58, 6.01, 15.367], [5.332, 9.308, 19.998], [2.049, 2.497, 22.498], [0.607, 2.745, 18.474], [2.095, 4.241, 24.455], [4.68, 4.394, 19.238], [3.464, 0.745, 22.981], [8.71, 4.246, 22.996], [10.155, 0.746, 24.515], [9.825, 2.498, 22.703], [0.8, 9.492, 24.088], [0.361, 5.982, 18.867], [8.712, 0.746, 22.993], [2.095, 0.742, 24.452], [5.497, 6.284, 19.552], [9.509, 7.556, 18.957], [2.046, 6.001, 22.502], [10.153, 7.743, 24.52], [7.297, 2.5, 22.509], [3.562, 5.985, 14.342], [7.769, 3.163, 15.264], [2.149, 9.787, 16.747], [2.691, 3.322, 11.676], [7.66, 7.211, 13.907], [7.271, 8.732, 15.165], [0.482, 2.644, 15.46], [5.242, 2.382, 19.645], [9.334, 1.078, 13.803], [7.071, 9.598, 16.876], [9.473, 2.749, 14.448], [2.884, 9.714, 18.655], [7.27, 8.407, 18.283], [6.07, 4.227, 20.739], [10.097, 9.557, 13.65], [3.149, 5.996, 16.192], [8.386, 0.648, 10.884], [6.776, 0.646, 19.132], [8.57, 2.58, 18.906], [8.304, 5.835, 18.796], [7.628, 4.539, 16.586], [2.955, 8.045, 16.763], [2.924, 0.788, 16.038], [1.833, 1.071, 12.16], [4.349, 7.786, 18.612], [5.27, 10.077, 17.246]]}, "structure_after_r2SCAN": {"cell_angstrom": [10.5, 10.5, 30.0], "elements": "O O O O Si O O Si Si Si O O Si O O O O Si Si O O O O O Si Si O Si O O O O O Si Si Si O Si Si Si Si O O O O O O Si O O O O O O O O O O Si Si Si O O Si O O Si O O O Si O O O O O Hf O O Hf O O O O Hf O O O O O O O Hf O Hf O Hf O O Hf O O Hf Hf Hf Hf O Hf Hf O O Hf O O Hf O O O O O O Hf Hf O Hf O O O O O Hf Hf Hf O O Hf O Hf O O Hf O O O O O Nb O Nb O O O O Nb Nb O O O Lu Nb O O O O Nb O O O Lu O", "tags": "10110100000110001001000101100101011111111000110110010101111011101001000121111222212212211111221112221112111221121212212121112112121222221221122211111111111111111111111111", "positions_angstrom": [[2.041, 5.861, 10.672], [8.428, 9.501, 7.627], [1.542, 2.502, 9.539], [9.896, 7.207, 14.083], [6.46, 1.243, 6.15], [8.525, 8.773, 12.422], [7.334, 5.438, 5.867], [0.918, 10.482, 6.664], [5.293, 10.36, 8.395], [8.407, 6.592, 6.326], [3.147, 2.494, 6.233], [10.07, 5.237, 10.508], [7.728, 9.628, 11.277], [2.041, 4.934, 6.204], [6.105, 4.55, 8.117], [6.341, 0.931, 7.743], [5.101, 0.101, 9.968], [0.314, 2.493, 8.477], [7.405, 8.448, 8.322], [0.992, 9.442, 12.74], [0.814, 1.424, 7.387], [8.409, 8.034, 5.495], [5.873, 8.886, 7.934], [5.064, 4.418, 12.426], [0.693, 5.272, 7.071], [4.951, 0.132, 11.59], [4.815, 1.635, 12.253], [3.574, 0.929, 6.279], [9.287, 2.164, 8.87], [4.599, 5.614, 9.833], [3.861, 0.274, 7.754], [3.665, 9.765, 12.056], [2.281, 0.068, 5.766], [1.532, 8.785, 9.274], [0.466, 7.087, 15.308], [3.44, 6.621, 10.342], [1.265, 8.55, 15.122], [0.691, 6.238, 9.885], [9.03, 2.037, 10.52], [9.113, 4.617, 11.693], [2.082, 10.13, 11.842], [7.872, 6.982, 7.818], [10.147, 10.115, 5.716], [5.003, 0.852, 5.48], [6.334, 9.95, 12.058], [2.977, 7.92, 9.415], [0.218, 3.897, 7.736], [4.403, 3.111, 11.716], [10.44, 2.285, 11.336], [9.927, 5.966, 6.3], [1.153, 6.205, 8.299], [6.054, 6.792, 13.337], [7.592, 0.254, 5.49], [8.206, 5.838, 12.232], [3.555, 4.084, 8.244], [5.086, 2.994, 10.223], [4.045, 6.98, 11.804], [8.238, 3.378, 11.048], [1.575, 2.399, 11.148], [6.264, 4.364, 6.485], [4.732, 5.968, 12.858], [1.741, 10.044, 10.246], [0.378, 7.832, 9.974], [4.898, 4.13, 9.158], [9.839, 4.08, 13.084], [6.743, 2.852, 6.036], [3.355, 4.049, 6.618], [6.488, 3.557, 17.471], [0.94, 9.397, 7.868], [4.732, 4.597, 5.93], [8.635, 9.6, 6.018], [7.546, 8.707, 9.94], [4.862, 8.983, 22.233], [1.224, -0.081, 16.981], [5.173, 5.796, 16.487], [8.861, 3.747, 20.326], [10.124, 3.739, 18.569], [7.63, 0.237, 23.993], [2.332, 8.981, 22.027], [1.09, 1.983, 23.615], [7.63, 7.239, 24.005], [10.109, 7.431, 16.63], [7.63, 3.732, 23.999], [5.187, 3.737, 24.042], [4.963, 0.053, 18.653], [5.187, 7.231, 24.044], [4.866, 1.985, 22.228], [8.523, 7.159, 20.311], [9.571, 9.092, 18.845], [8.555, 0.3, 20.495], [3.549, 3.684, 20.352], [0.943, 7.444, 19.762], [6.335, 1.984, 23.622], [10.109, 8.983, 22.236], [2.303, 1.92, 16.387], [3.272, 3.615, 16.079], [7.528, 1.995, 19.882], [5.188, 0.236, 24.044], [7.581, 5.492, 22.044], [6.334, 8.983, 23.625], [1.058, 3.669, 20.059], [3.348, 5.3, 18.272], [10.072, 0.377, 18.118], [1.085, 5.484, 23.618], [2.216, 1.964, 19.817], [2.156, 9.032, 19.992], [1.024, 0.251, 19.744], [3.747, 7.233, 22.513], [6.33, 5.484, 23.625], [1.453, 5.857, 15.498], [9.497, 3.777, 16.402], [8.994, 7.235, 22.526], [3.467, 1.789, 18.176], [7.58, 8.985, 22.04], [7.468, 5.338, 19.984], [4.864, 5.486, 22.225], [10.442, 3.737, 24.046], [8.999, -0.139, 16.424], [2.384, 7.237, 23.991], [3.427, 7.252, 20.28], [10.11, 5.487, 22.232], [2.108, 5.547, 19.82], [7.675, 9.067, 19.833], [3.566, 0.218, 20.38], [3.75, 3.735, 22.51], [7.793, 5.992, 15.233], [5.665, 8.891, 19.597], [2.337, 1.986, 22.027], [0.949, 2.245, 17.971], [2.384, 3.73, 23.984], [4.945, 3.821, 18.844], [3.752, 0.234, 22.51], [8.998, 3.736, 22.525], [10.443, 0.235, 24.044], [10.113, 1.987, 22.232], [1.089, 8.981, 23.617], [0.619, 5.49, 18.392], [9.0, 0.235, 22.522], [2.383, 0.232, 23.981], [5.756, 5.753, 19.169], [9.803, 7.072, 18.491], [2.334, 5.49, 22.031], [10.441, 7.232, 24.049], [7.586, 1.989, 22.038], [3.74, 5.769, 14.109], [7.674, 3.251, 14.873], [2.6, 9.293, 16.282], [2.798, 3.422, 11.585], [7.884, 7.064, 13.662], [7.654, 8.677, 14.892], [0.851, 2.344, 15.097], [5.624, 1.786, 19.317], [9.239, 1.174, 13.846], [7.358, 9.341, 16.643], [9.625, 2.805, 14.488], [3.219, 9.259, 18.248], [7.526, 7.929, 17.845], [6.366, 3.713, 20.328], [9.875, 9.597, 13.987], [3.435, 5.5, 15.925], [8.408, 0.582, 10.881], [7.181, 0.062, 18.419], [8.941, 2.033, 18.436], [8.549, 5.309, 18.22], [7.667, 4.406, 16.296], [3.313, 7.524, 16.473], [3.304, 0.323, 15.524], [2.048, 1.216, 12.106], [4.71, 7.305, 18.234], [5.466, 9.6, 16.816]]}, "run_times": ["melt and quench of 2 cells with the learned potential PET-MAD, 64 runs (170 atoms): 2,197 to 5,024 s each on 4 vCPUs (AMD EPYC, Intel Xeon).", "r²SCAN relaxation, 128 runs (170 atoms): 110 to 1,292 s each on 16 vCPUs (AMD EPYC, Intel Xeon).", "HSE06 single point, 4 runs (170 atoms): 473 to 808 s each on 16 vCPUs (AMD EPYC, Intel Xeon)."]}